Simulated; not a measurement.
{"formula": "Mo3Co2N", "space_group": "P4_132", "property": "dilute substitutional solute", "of": {"solute": "Ni"}, "method": {"name": "r²SCAN supercell, relaxed in a fixed cell and corrected for its strain", "program": "dft", "known_error": "In pure non-magnetic metals, plain r²SCAN missed 22 measured heats of solution by 0.13 eV on average and up to 0.5, 32 changes of volume by 0.6 Å³ and up to 3.8, with transition metals' the worst, and 18 bindings with a vacancy by 0.07 eV and up to 0.2, and all three heats at saturation were 0.3 to 0.7 eV too high; no compound was checked; no magnet was checked in this functional."}, "notes": ["One atom of Ni took the place of one of Co or Mo or N in a ferromagnetic supercell of 48 atoms that repeats every 9.4 Å, and the atoms were relaxed in the fixed cell. Each of three unlike sites was calculated.", "The remaining notes are on the crystal's structure and ground state.", "r²SCAN can give a metal moments that are too large, or that the real one lacks, and can choose the wrong order.", "r²SCAN puts the magnetic metals Cr, Fe and Co too low in energy beside many of their compounds, so this crystal's energy above the hull may be too high."], "caution": "Some of these results are doubtful; see the notes after them.", "structure": {"cell": {"a": 6.636}, "sites": [["Mo", "12d", 0.125, 0.2028, 0.4528], ["Co", "8c", 0.071, 0.071, 0.071], ["N", "4a", 0.375, 0.375, 0.375]], "relaxed_in": "r²SCAN", "starting_structure": "a measured one from the Crystallography Open Database"}, "values": {"replaces": "Co", "heat_of_solution_from_its_element_eV": -0.38, "chemical_potential_of_the_replaced_atom_for_that_heat_from_its_element_eV": 0.0, "heat_of_solution_at_saturation_eV": -0.11, "change_of_volume_Å3_per_solute_atom": -0.2, "solute_moment_μB": 0.1}, "ground_state": {"method": "r²SCAN", "program": "dft", "energy_above_hull_meV_per_atom": 35, "magnetic_order": "ferromagnetic"}, "notes_on_the_results": {"notes": ["Its heat of solution on Co is −0.38 eV, counted from ferromagnetic fcc Ni (space group Fm-3m), so dissolving it gives off heat. By these energies the host lies above a mixture of other phases, and so can't grow in equilibrium. The conditions that those would set stand in for its growth, with a chemical potential, counted from the element at 0 K, of 0.00 eV for Co. The heat would be 0.71 eV on Mo and 3.79 eV on N. At saturation the heat on Co is −0.11 eV, with chemical potentials, counted from the elements at 0 K, of −0.28 eV for Ni and 0.00 eV for Co, in equilibrium with elemental Co, elemental Mo, solid Mo₅N₆ (structure by analogy) and solid Mo₃Ni₂N from the Materials Project. That heat depends on how stable solid Mo₅N₆ really is, for which only a predicted structure was used. With little or no cost even then, it may dissolve far beyond the dilute limit, or form a compound that isn't listed. The host lies 35 meV per atom above its competing phases of other formulas, and is taken as level with them for the chemical potentials, which is a convention: setting them by the host and some of those phases could move a heat by many times that much.", "With the Ni on Co, relaxing moves the nearest atoms: 3 Co by 0.03 Å outwards; 9 Mo by 0.02 Å inwards on average. The Ni ends 0.04 Å off the site, and as nearest neighbours has 3 Co at 2.49 Å and 9 Mo at 2.73 to 2.78 Å. By the cell's stress and the host's bulk modulus, each atom of Ni would hardly change the crystal's volume, by −0.2 Å³. The Ni has a moment of 0.14 μB, along the host's. It changes the crystal's net moment by −1.27 μB.", "On Mo the Ni would change the volume by −3.3 Å³, has a moment of 0.43 μB along the host's, and has 2 N at 2.01 Å. On N it would change the volume by +10.4 Å³, ends 0.86 Å off the site, has next to no moment, and has 5 Mo at 2.14 to 2.56 Å and 1 Co at 2.52 Å.", "No site between the atoms was calculated. Each cell was relaxed again after the Ni had been pushed 0.3 Å off its place, so that no symmetry could hold it. That lowered the cell's energy by 0.68 eV for the lone Ni on N, and the results above are for that form. A lower form may still have been missed. Zero-point motion and the entropy of vibrations are left out."]}, "run_times": {"this_property": ["Choice of a supercell: 1 s on 16 vCPUs (Intel Xeon).", "r²SCAN single point, 15 runs (spin-polarised): from 22 s (48 atoms, 3×3×3 k-mesh) to 9.4 min (48 atoms, 6×6×6 k-mesh) on 16 vCPUs (AMD EPYC), summing to 27 min.", "r²SCAN relaxation in a fixed cell, 10 runs (48 atoms, 3×3×3 k-mesh, spin-polarised): from 45 s (4 steps) to 3.7 min (6 steps) on 16 vCPUs, summing to 19 min.", "Together these used 12 vCPU-hours.", "Its runs, timed or not, include those on the perfect crystal, but not any shared ones behind its elements' energies and its competing phases."]}}